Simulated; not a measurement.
{"formula": "Na3SbO3", "space_group": "I-43m", "property": "point defect", "of": {"defect": "Te on Sb's site"}, "method": {"name": "HSE06 supercell at one k-point, with the atoms held where r²SCAN left them after a search in PBEsol, and corrected for its size", "program": "VASP 6.6.1, with our DFT code for the band gap and the permittivities, and pydefect 0.10.1 for the correction"}, "notes": ["Only the nearest neighbours are listed, so longer bonds may be left out.", "The remaining notes are on the crystal's structure and ground state.", "The gap in r²SCAN is typically 20 to 30% too narrow, by our tests."], "caution": "Some of these results are doubtful; see the notes after them.", "values": {"host_band_gap_eV": 4.08, "stable_charges": [1, 0, -1], "transition_levels": [{"charges": "+1/0", "above_valence_band_eV": 2.86, "below_conduction_band_eV": 1.23}, {"charges": "0/-1", "above_valence_band_eV": 3.65, "below_conduction_band_eV": 0.44}]}, "structure": {"cell": {"a": 9.465}, "sites": [["Na", "24g", 0.1216, 0.1216, 0.3972], ["Sb", "8c", 0.3547, 0.3547, 0.3547], ["O", "24g", 0.1304, 0.1304, 0.6486]], "relaxed_in": "r²SCAN", "starting_structure": "a calculated one from the Materials Project"}, "ground_state": {"method": "r²SCAN", "program": "our DFT code", "energy_above_hull_meV_per_atom": 0, "magnetic_order": "none"}, "notes_on_the_results": {"notes": ["Charges from +1 to −3 were calculated, in a supercell of 56 atoms whose images lie 9.5 Å apart. There, at one mean-value k-point, away from Γ, VASP relaxed 15 defect structures with PBEsol, and then, with r²SCAN, the best at each charge that the defect held. A relaxation stops, often at its first step in the second functional, once it is predicted to gain under 4 meV more in the first or 8 meV in the second, and that gain is counted. One that runs out of steps may have up to 50 meV left. The size correction (after Kumagai and Oba) uses a static permittivity of 6.5.", "VASP then ran HSE06 on four of the defect's structures and on the perfect cell, with the atoms held. Those are the states that were stable in r²SCAN or might become so, and the hybrid hasn't tested any other charge. The valence-band top is the perfect cell's highest level, moved by r²SCAN's step from its k-point to the true top, and the gap of 4.1 eV is HSE06's by our DFT code. These values leave out spin–orbit coupling, which narrows the ground state's gap by 0.05 eV.", "As the Fermi level rises through the gap, the defect's charge goes from +1 to 0, then −1. (+1/0) lies 2.86 eV above the valence-band top and 1.23 eV below the conduction-band bottom. (0/−1) lies 3.65 eV above the valence-band top and 0.44 eV below the conduction-band bottom.", "Counting from the valence-band top, the study from r²SCAN's energies, in the same gap, has (+1/0) at 2.71 eV; (0/−1) at 3.53 eV.", "At a charge of +1, it has 3 O at 1.89 Å, where Sb had 3 O at 1.96 Å. At a charge of 0, with one unpaired electron and 56% of the atoms' spin on one Te and one O, it has 3 O at 1.94 to 1.99 Å, where Sb had 3 O at 1.96 Å. At a charge of −1, it has 3 O at 1.99 to 2.18 Å, where Sb had 3 O at 1.96 Å, and lies 0.4 Å off the site.", "At a charge of +1, HSE06 leaves a force of 0.7 eV/Å, net of any in the perfect cell, on an atom, so that state might gain up to some tenths of an eV by relaxing.", "In the study in r²SCAN, the last electron at a charge of −1 is bound hardly more deeply, if at all, than one that traps itself in the perfect crystal, which gains perhaps 0.51 eV with its self-interaction avoided. So it may belong or pass to the host, and that charge may not be stable. HSE06 often makes so wide a gap too narrow, by a few tenths of an eV or, in the widest, by over 2 eV, so levels may lie further from one edge or both than is given, and one just inside the true gap may be missed."], "on_the_method": {"known_error": "Twenty donors' levels were 0.13 eV from measured ones on average, but the eight deeper than 0.1 eV were 0.3 off and the worst 1.2."}}, "run_times": {"this_property": ["Our DFT code, HSE06 single point with band energies (28 atoms, 3×3×3 k-mesh, bands at 2 k-points): 69 s on 16 vCPUs (AMD EPYC).", "Our DFT code, r²SCAN single point with band energies (28 atoms, 4×4×4 k-mesh, bands at 4 k-points): 17 s on 4 vCPUs (AMD EPYC).", "Our DFT code, r²SCAN DFPT Γ-point phonons, permittivity and Born charges with their ground state (28 atoms, 3×3×3 k-mesh, further k-points of its own for the field's response): 50 s on 16 vCPUs (AMD EPYC).", "pydefect, finite-size charge corrections, 20 runs: 2 to 3 s each on 4 vCPUs (AMD EPYC), summing to 52 s.", "Its runs, timed or not, include those on the perfect crystal, and the semilocal search for the defect's structures."]}}